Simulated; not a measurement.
{"formula": "Zn3Ni5Fe16O32", "space_group": "P1", "property": "Bader charges", "method": {"name": "r²SCAN+U (U = 2.4 eV on Ni and 2.5 eV on Fe), with Bader's analysis of the density", "program": "our DFT code", "known_error": "In our tests on over 100 crystals, our DFT code's and VASP's mean charges of an element differed by 0.01 e in the median, and by about 0.3 e at most, in perchlorates, where our DFT code's match a calculation with all the electrons."}, "notes": ["Sites are numbered by element in the order of the structure's list, and are given only where an element's atoms differ by 0.05 e or more.", "A Bader charge is not an oxidation state: in a salt it's usually smaller, and in an alloy it also counts how the atoms share the space.", "Our own script averages the atoms' charges, and gives any maximum of the density on a bond between two like atoms of a non-metal or metalloid to those atoms.", "The remaining notes are on the crystal's structure and ground state.", "In our tests on oxides, the gap in r²SCAN with a U missed measured ones by 0.5 eV on average, and was about as often too wide as too narrow.", "r²SCAN+U can choose the wrong magnetic order, or give one to a crystal that really has none."], "structure": {"cell": {"a": 8.396, "b": 8.388, "c": 8.404, "alpha": 90.12, "beta": 90.35, "gamma": 90.05}, "sites": [["Zn", "1a", -0.0007, -0.0003, 0.001], ["Zn", "1a", 0.2446, 0.2559, 0.7571], ["Zn", "1a", 0.491, 0.0007, 0.5057], ["Ni", "1a", 0.1199, 0.3773, 0.1283], ["Ni", "1a", 0.1225, 0.8774, 0.6311], ["Ni", "1a", 0.3683, 0.8772, 0.8778], ["Ni", "1a", 0.3699, 0.3781, 0.3779], ["Ni", "1a", 0.8717, 0.3768, 0.8799], ["Fe", "1a", 0.1214, 0.6267, 0.8788], ["Fe", "1a", 0.1275, 0.1321, 0.3812], ["Fe", "1a", 0.2453, 0.7566, 0.2539], ["Fe", "1a", 0.3631, 0.1316, 0.1263], ["Fe", "1a", 0.3664, 0.6306, 0.6289], ["Fe", "1a", 0.4928, 0.4981, 0.0021], ["Fe", "1a", 0.617, 0.3746, 0.6289], ["Fe", "1a", 0.6176, 0.6262, 0.3784], ["Fe", "1a", 0.6192, 0.127, 0.877], ["Fe", "1a", 0.619, 0.8775, 0.1283], ["Fe", "1a", 0.7471, 0.252, 0.2544], ["Fe", "1a", 0.7464, 0.7554, 0.7544], ["Fe", "1a", 0.8731, 0.878, 0.3795], ["Fe", "1a", 0.8734, 0.6229, 0.1267], ["Fe", "1a", 0.8769, 0.1283, 0.6367], ["Fe", "1a", 0.9963, 0.498, 0.5044], ["O", "1a", 0.1097, 0.1217, 0.6174], ["O", "1a", 0.1103, 0.3926, 0.8887], ["O", "1a", 0.1119, 0.6269, 0.1248], ["O", "1a", 0.1112, 0.8843, 0.3813], ["O", "1a", 0.1234, 0.3706, 0.3748], ["O", "1a", 0.1264, 0.6272, 0.6345], ["O", "1a", 0.1278, 0.8605, 0.871], ["O", "1a", 0.1291, 0.1337, 0.1418], ["O", "1a", 0.3623, 0.1351, 0.3662], ["O", "1a", 0.3646, 0.8618, 0.6367], ["O", "1a", 0.3646, 0.6278, 0.8717], ["O", "1a", 0.3682, 0.3705, 0.1334], ["O", "1a", 0.3791, 0.6269, 0.3839], ["O", "1a", 0.3807, 0.884, 0.1278], ["O", "1a", 0.3838, 0.1208, 0.8911], ["O", "1a", 0.3841, 0.3913, 0.6203], ["O", "1a", 0.6163, 0.1194, 0.1236], ["O", "1a", 0.6172, 0.6215, 0.6209], ["O", "1a", 0.6195, 0.8832, 0.8884], ["O", "1a", 0.6205, 0.3865, 0.3852], ["O", "1a", 0.6236, 0.3707, 0.8706], ["O", "1a", 0.6254, 0.6315, 0.135], ["O", "1a", 0.6319, 0.1377, 0.6378], ["O", "1a", 0.632, 0.8646, 0.3682], ["O", "1a", 0.858, 0.1331, 0.87], ["O", "1a", 0.8584, 0.8639, 0.1408], ["O", "1a", 0.8612, 0.3706, 0.6307], ["O", "1a", 0.864, 0.6326, 0.3731], ["O", "1a", 0.8704, 0.3871, 0.1277], ["O", "1a", 0.8709, 0.8842, 0.6195], ["O", "1a", 0.8743, 0.626, 0.8876], ["O", "1a", 0.8758, 0.1189, 0.3856]], "relaxed_in": "r²SCAN+U (U = 2.4 eV on Ni and 2.5 eV on Fe)", "starting_structure": "a calculated one from the Open Quantum Materials Database"}, "values": {"mean_charges_e": {"Zn": 1.34, "Ni": 1.32, "Fe": 1.89, "O": -1.28}, "charges_of_unlike_sites_e": {"Fe1": 1.92, "Fe2": 1.92, "Fe3": 1.83, "Fe4": 1.92, "Fe5": 1.91, "Fe6": 1.82, "Fe7": 1.92, "Fe8": 1.91, "Fe9": 1.92, "Fe10": 1.92, "Fe11": 1.83, "Fe12": 1.83, "Fe13": 1.92, "Fe14": 1.91, "Fe15": 1.91, "Fe16": 1.82, "O1": -1.28, "O2": -1.26, "O3": -1.27, "O4": -1.28, "O5": -1.25, "O6": -1.27, "O7": -1.27, "O8": -1.27, "O9": -1.27, "O10": -1.26, "O11": -1.27, "O12": -1.25, "O13": -1.28, "O14": -1.28, "O15": -1.28, "O16": -1.28, "O17": -1.29, "O18": -1.29, "O19": -1.27, "O20": -1.27, "O21": -1.28, "O22": -1.3, "O23": -1.29, "O24": -1.29, "O25": -1.27, "O26": -1.29, "O27": -1.28, "O28": -1.3, "O29": -1.25, "O30": -1.27, "O31": -1.27, "O32": -1.29}, "mean_basin_volumes_Å3": {"Zn": 10.7, "Ni": 8.5, "Fe": 8.1, "O": 12.1}}, "ground_state": {"method": "r²SCAN+U", "program": "our DFT code", "energy_above_hull_meV_per_atom": 9, "magnetic_order": "ferrimagnetic"}, "run_times": {"this_property": ["Our DFT code, r²SCAN+U single point with Bader charges (56 atoms, 90 k-points, spin-polarised): 17 min on 16 vCPUs (Intel Xeon)."]}}